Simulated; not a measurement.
{"formula": "KCu(CO3)2", "space_group": "R-3", "property": "band gap", "method": {"name": "HSE06, without phonons or spin–orbit coupling", "program": "dft", "known_error": "In our tests on nine magnetic oxides of copper, HSE06's gap was always wider than the measured one, by 1.4 eV on average."}, "notes": ["The least direct gap is taken within one spin.", "HSE06's band edges were sought on its k-mesh, at points where the ground state's bands lie at or near their edges, and where its own levels pointed to a narrower gap. So a place that symmetry doesn't fix is usually taken from those bands, and is only rough.", "Coordinates of k are in the reciprocal axes of the conventional cell.", "The remaining notes are on the crystal's structure and ground state.", "r²SCAN can choose the wrong magnetic order, or give one to a crystal that really has none."], "caution": "The crystal's structure or ground state is in some doubt; see the notes after the results.", "values": {"band_gap_eV": 2.06, "gap_type": "indirect", "valence_top_at": "zone-boundary point k = (0, 0.5, 1)", "conduction_bottom_at": "near k = (0.44, −0.22, 1.33)", "least_direct_gap_eV": 2.1, "least_direct_gap_at": "zone-boundary point k = (0, 0.5, 1)"}, "structure": {"cell": {"a": 4.733, "c": 18.477}, "sites": [["K", "3a", 0, 0, 0], ["Cu", "3b", 0, 0, 0.5], ["C", "6c", 0, 0, 0.2262], ["O", "18f", 0.0373, 0.2877, 0.2286]], "relaxed_in": "r²SCAN", "starting_structure": "a calculated one from the Alexandria database"}, "ground_state": {"method": "r²SCAN", "program": "dft", "energy_above_hull_meV_per_atom": 13, "band_gap_eV": 1.09, "magnetic_order": "ferromagnetic", "kind_of_order_is_decided_in_this_method": false}, "notes_on_the_results": {"notes": ["Both edges belong to the minority spin.", "The remaining notes are on the crystal's structure and ground state.", "The magnetic order is undecided, since the lowest states are too close to rank with confidence."]}, "run_times": {"this_property": ["HSE06 single point with band energies (10 atoms, 81 k-points, bands at 5 k-points, spin-polarised): 33 s on 16 vCPUs (Intel Xeon)."]}}